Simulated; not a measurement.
{"formula": "GeSe2", "space_group": "I-42d", "property": "point defect", "of": {"defect": "Al on Ge's site"}, "method": {"name": "DD-RSH-CAM supercell at one k-point, with the atoms relaxed from where r²SCAN+rVV10 left them after a search in PBEsol, and corrected for its size, with r²SCAN+rVV10's changes of energy in a larger supercell of 96 atoms", "program": "VASP 6.6.1, with our DFT code for the band gap and the permittivities, and pydefect 0.10.1 for the correction", "known_error": "Four deep acceptors' levels were 0.4 to 1.2 eV deeper than measured; those tests had no larger supercell and no relaxation in the hybrid."}, "notes": ["Charges from +1 to −1 were calculated, in a supercell of 48 atoms whose images lie 11.6 Å apart. There, at one mean-value k-point, away from Γ, VASP relaxed nine defect structures with PBEsol, and then, with r²SCAN+rVV10, the best at each charge that the defect held. A relaxation stops, often at its first step in the second functional, once it is predicted to gain under 4 meV more in the first or 8 meV in the second, and that gain is counted. One that runs out of steps may have up to 50 meV left. The size correction (after Kumagai and Oba) uses a static permittivity of 9.4 to 10.5 by axis.", "This Al has no valence electron left to give once the defect's charge is −1, so at +1 the further holes are on the host's atoms, some of which may have formed a new bond. Only the nearest neighbours are listed, so longer bonds may be left out.", "The remaining notes are on the crystal's structure and ground state.", "The gap in r²SCAN+rVV10 is typically 20 to 30% too narrow, by our tests."], "caution": "Some of these results are doubtful; see the notes after them.", "values": {"host_band_gap_eV": 3.0, "stable_charges": [1, -1], "further_charges_may_be_stable": true, "transition_levels": [{"charges": "+1/-1", "above_valence_band_eV": 0.57, "below_conduction_band_eV": 2.43}]}, "structure": {"cell": {"a": 5.796, "c": 9.631}, "sites": [["Ge", "4a", 0, 0, 0], ["Se", "8d", 0.2475, 0.25, 0.125]], "relaxed_in": "r²SCAN+rVV10", "starting_structure": "a calculated one from the Materials Project"}, "ground_state": {"method": "r²SCAN+rVV10", "program": "our DFT code", "energy_above_hull_meV_per_atom": 0, "magnetic_order": "none"}, "notes_on_the_results": {"notes": ["VASP then relaxed the perfect cell and four of the defect's structures in DD-RSH-CAM, on the same lattice but without dispersion forces. The perfect cell's atoms moved by up to 0.05 Å, which gained 0.39 eV, and the defect's structures were given the same moves beforehand. The valence-band top is the perfect cell's highest level, moved by r²SCAN's step from its k-point to the true top. The gap of 3.00 eV is DD-RSH-CAM's by our DFT code on r²SCAN's structure, plus the 0.25 eV by which relaxing widened it at the cell's k-point. DD-RSH-CAM's share of exact exchange falls from 100% at short range to 14% at long range, which is the inverse of the crystal's electronic permittivity, and is half way between at 0.4 Å.", "With r²SCAN+rVV10, VASP also relaxed the states that are stable or nearly so in a larger supercell, of 96 atoms whose images lie 15.1 Å apart, and corrected them likewise. That changed their energies by −0.20 eV at +1, −0.02 eV at 0 and −0.01 eV at −1. DD-RSH-CAM wasn't run in that cell, and its energies at those charges are given the same changes.", "As the Fermi level rises through the gap, the defect's charge goes from +1 to −1. (+1/−1) lies 0.57 eV above the valence-band top and 2.43 eV below the conduction-band bottom. It takes more than one electron at once, but there the charge 0 lies 0.10 eV higher, so near that a negative U isn't shown.", "Counting from the valence-band top, the study from r²SCAN+rVV10's energies, in HSE06's gap of 2.4 eV, has (0/−1) at 0.38 eV. That puts (0/−1) 2.00 eV below HSE06's conduction-band bottom. That study's energy at a charge of 0 isn't plain r²SCAN's, whose self-interaction tends to spread a carrier. The trapped hole's energy is taken from its orbital, as calculated in the same structure without that carrier.", "At a charge of −1, it has 4 Se at 2.37 Å, where Ge had 4 Se at 2.34 Å. At a charge of +1, it has 4 Se at 2.29 to 2.47 Å, where Ge had 4 Se at 2.34 Å, and lies 0.7 Å off the site, and 2 Se atoms have moved 0.8 to 0.9 Å off their sites.", "The defect's own relaxation in DD-RSH-CAM gained 0.03 eV at +1, 0.09 eV at 0 and 0.02 eV at −1. With self-interaction taken out, the study in r²SCAN traps a hole 0.38 eV from the valence-band top, at a charge of 0. Methods can differ by half an eV or more on such a carrier, even on one structure.", "The following capture's numbers are only for information, and aren't settled, since one of its two states isn't counted as stable. At a charge of 0 the defect can capture an electron from the conduction-band bottom, which frees 2.52 eV. The atoms then move, by 3.6 amu^½ Å in mass-weighted distance, and give 0.27 eV to phonons, so the emission peaks at 2.25 eV. Of that relaxation, 0.07 eV is the correction for the cell's size, mostly for the ions' polarisation beyond it. The motion and its forces are only those within the cell. By the forces that set off that motion, the phonons' mean energy is 29 meV, and so the Huang–Rhys factor is 9.4. That makes the band 0.21 eV wide at half its height in the cold, and 0.29 eV at 300 K. The two states' parabolas cross 4.7 eV up, which is the classical barrier to capture without light. Any error in DD-RSH-CAM's gap passes into these energies. This capture is at the level (0/−1), 0.47 eV above the valence-band top and 2.52 eV below the conduction-band bottom. That isn't among the levels above, since the state at a charge of 0 misses being stable by 0.10 eV where it comes nearest. In that state, with one unpaired electron and 48% of the atoms' spin on one Se, it has 4 Se at 2.35 to 2.44 Å, where Ge had 4 Se at 2.34 Å.", "No starting structure put a second hole into the first one's distortion, so a state with two may lie lower than any here, which would deepen its level or add one."]}, "run_times": {"this_property": ["Our DFT code, r²SCAN DFPT permittivity and Born charges with their ground state (6 atoms, 5×5×5 k-mesh, 5×5×5 k-mesh for the density and further k-points of its own for the field's response): 29 s on 4 vCPUs (Intel Xeon 6975P-C).", "Our DFT code, RPA@r²SCAN dielectric matrix at one q-point with its ground state (6 atoms, 4 k-points, 675 empty bands, 150 eV screening cutoff): 9 s on 16 vCPUs (AMD EPYC).", "Our DFT code, DD-RSH-CAM single point (6 atoms, 75 k-points): 24 s on 16 vCPUs (AMD EPYC).", "Our DFT code, DD-RSH-CAM's screened stand-in single point with band energies (6 atoms, 75 k-points, bands at 8 k-points): 59 s on 16 vCPUs (AMD EPYC).", "Our DFT code, r²SCAN single point, 2 runs (6 atoms): 5 s (75 k-points) and 11 s (245 k-points) on 4 vCPUs (Intel Xeon 6975P-C).", "Our DFT code, r²SCAN single point with band energies, 3 runs (6 atoms): from 4 s (5×5×5 k-mesh, bands at 4 k-points) to 8 s (75 k-points, bands at 29 k-points) on 4 vCPUs, summing to 18 s.", "Our DFT code, HSE06 single point with band energies (6 atoms, 75 k-points, bands at 8 k-points): 40 s on 16 vCPUs (AMD EPYC).", "Our DFT code, r²SCAN DFPT Γ-point phonons, permittivity and Born charges with their ground state (6 atoms, 5×5×5 k-mesh, 5×5×5 k-mesh for the density and further k-points of its own for the field's response): 64 s on 4 vCPUs (Intel Xeon 6975P-C).", "pydefect, finite-size charge corrections, 17 runs: 2 to 3 s each on 4 vCPUs (AMD EPYC), summing to 39 s.", "Its runs, timed or not, include those on the perfect crystal, and the semilocal search for the defect's structures."]}}